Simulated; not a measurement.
{"formula": "CaZr2Rh3", "space_group": "P4/mmm", "property": "Bader charges", "method": {"name": "r²SCAN, with Bader's analysis of the density", "program": "our DFT code", "known_error": "In our tests on over 100 crystals, our DFT code's and VASP's mean charges of an element differed by 0.01 e in the median, and by about 0.3 e at most, in perchlorates, where our DFT code's match a calculation with all the electrons."}, "notes": ["Sites are numbered by element in the order of the structure's list, and are given only where an element's atoms differ by 0.05 e or more.", "A Bader charge is not an oxidation state: in a salt it's usually smaller, and in an alloy it also counts how the atoms share the space.", "Our own script averages the atoms' charges, and gives any maximum of the density on a bond between two like atoms of a non-metal or metalloid to those atoms.", "Electrons between the atoms, as in an electride, count as an atom's unless the density has a maximum there."], "structure": {"cell": {"a": 3.28, "c": 10.456}, "sites": [["Ca", "1a", 0, 0, 0], ["Zr", "2g", 0, 0, 0.3374], ["Rh", "1d", 0.5, 0.5, 0.5], ["Rh", "2h", 0.5, 0.5, 0.2031]], "relaxed_in": "r²SCAN", "starting_structure": "a calculated one from the Alexandria database"}, "values": {"mean_charges_e": {"Ca": 1.3, "Zr": 1.65, "Rh": -1.53}, "charges_of_unlike_sites_e": {"Rh1": -1.45, "Rh2": -1.57}, "mean_basin_volumes_Å3": {"Ca": 13.7, "Zr": 13.1, "Rh": 24.2}}, "ground_state": {"method": "r²SCAN", "program": "our DFT code", "energy_above_hull_meV_per_atom": 1, "magnetic_order": "none"}, "run_times": {"this_property": ["Our DFT code, r²SCAN single point with Bader charges (6 atoms, 768 k-points): 14 s on 4 vCPUs (AMD EPYC)."]}}